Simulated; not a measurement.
{"formula": "SrFe3(P2O7)2", "space_group": "P2_1/c", "property": "surface energy and band edges", "of": {"face": "(1 0 0)", "termination": "half a plane of FeO2, with O at 0.20 Å beneath it as cut"}, "method": {"name": "r²SCAN+U (U = 2.5 eV on Fe) on a slab, with HSE06 for the band edges that are marked so", "program": "dft", "known_error": "Magnets with a gap are untested, and on ten faces of other crystals ionisation energies were on average 0.8 eV too low in r²SCAN and 0.4 eV off in HSE06, and up to 1.7 and 1.1 too low. No slab in those tests had a U."}, "notes": ["The slab was started in the crystal's magnetic order, and no other was tried at the face.", "The band edges are the crystal's own, and leave out the face's states in the gap.", "The moments are sizes, for each element's outermost atoms, however deep those lie. Each is within a sphere whose radius is about 0.4 of its atom's shortest bond, so a change in that bond at the face changes the value by that alone.", "The cut leaves half of one plane on each side, and a face that ends in a whole plane can have very different values.", "The cut breaks 18.8 Fe–O (2.10 to 2.18 Å) bonds per nm², for the two new faces together.", "The slab is bare and stoichiometric. A learned potential (PET-OMat) chose its cut and starting positions, from which r²SCAN+U relaxed it, with its middle held. A reconstruction may have been missed.", "The remaining notes are on the crystal's structure and ground state.", "In our tests on oxides, the gap in r²SCAN with a U missed measured ones by 0.5 eV on average, and was about as often too wide as too narrow.", "r²SCAN+U can choose the wrong magnetic order, or give one to a crystal that really has none."], "caution": "Some of these results are doubtful; see the notes after them.", "values": {"surface_energy_J_per_m2": 0.89, "ionisation_energy_eV": 6.45, "electron_affinity_eV": 3.1, "ionisation_energy_hse06_eV": 6.67, "electron_affinity_hse06_eV": 2.67, "gap_at_face_eV": 2.48, "empty_surface_states_below_conduction_bottom_eV": 0.87, "tensile_surface_stress_averaged_over_directions_N_per_m": -0.6, "outer_atoms_move_out_from_slab_middle_A": {"O": 0.38, "Fe": -0.34}, "moment_within_spheres_of_topmost_atoms_μB": {"Fe": 3.25}, "their_moment_within_spheres_in_the_crystal_μB": {"Fe": 3.5}}, "structure": {"cell": {"a": 7.569, "b": 7.756, "c": 9.605, "beta": 112.14}, "sites": [["Sr", "2a", 0, 0, 0], ["Fe", "2b", 0.5, 0, 0], ["Fe", "4e", 0.3104, 0.1236, 0.4715], ["P", "4e", 0.1026, 0.0544, 0.7033], ["P", "4e", 0.3875, 0.7048, 0.1932], ["O", "4e", 0.0971, 0.5108, 0.8049], ["O", "4e", 0.1171, 0.1789, 0.5876], ["O", "4e", 0.184, 0.6302, 0.1794], ["O", "4e", 0.2245, 0.1116, 0.865], ["O", "4e", 0.3416, 0.6246, 0.6099], ["O", "4e", 0.4713, 0.578, 0.1141], ["O", "4e", 0.5002, 0.7163, 0.3618]], "relaxed_in": "r²SCAN+U (U = 2.5 eV on Fe)", "starting_structure": "a calculated one from the Materials Project", "slab": {"atoms": 132, "thickness_A": 21.0, "surface_cell": {"a": 7.76, "b": 9.61, "gamma": 90.0}}}, "ground_state": {"method": "r²SCAN+U", "program": "dft", "energy_above_hull_meV_per_atom": 0, "magnetic_order": "antiferromagnetic"}, "notes_on_the_results": {"notes": ["Those differ slightly, which adds to the error of any difference between the runs, and can by itself fail a check.", "Relaxing moves Fe atoms by up to 1.8 Å, so the values are of a face that has rearranged, and may no longer end as it was cut.", "In HSE06 the crystal and the slab may have their open shells in different states, so its band edges are less sure.", "In the slab's middle, the orbitals that have a U started from the crystal's own filling. Near its faces they went on from a thinner slab's, which had started from that too. The free atoms were slightly shaken. Some or all of the outer Fe ions ended in another filling than the crystal's. The outer ions' other fillings weren't searched, and one may lie lower.", "Another cut of this face gives 0.8 J/m²."]}, "run_times": {"this_property": ["The learned potential PET-OMat, first guess at the structure, which DFT may not use (44 atoms): 9 s on 4 vCPUs (AMD EPYC).", "The learned potential PET-OMat, screening and relaxations of candidate slabs, 4 runs: from 3.8 min (at most 96 atoms, 1 face) to 16 min (at most 200 atoms, 7 faces) on 16 vCPUs, summing to 34 min.", "r²SCAN+U relaxation in a fixed cell, with its SCF unconverged, 2 runs (88 atoms, 6 k-points, spin-polarised, cell with vacuum): 22 min each on 16 vCPUs (AMD EPYC).", "r²SCAN+U relaxation in a fixed cell, 2 runs (88 atoms, 6 k-points, spin-polarised, cell with vacuum, 9 steps): 92 to 95 min each on 32 vCPUs (AMD EPYC).", "r²SCAN+U single point, 13 runs (spin-polarised): from 29 s (44 atoms, 36 k-points) to 4.1 min (132 atoms, 9 k-points, cell with vacuum) on 16 vCPUs (AMD EPYC), summing to 23 min.", "r²SCAN+U relaxation in a fixed cell, 8 runs (spin-polarised): from 66 s (44 atoms, 36 k-points, 7 steps) to 16 min (88 atoms, 6 k-points, cell with vacuum, 11 steps) on 16 vCPUs (AMD EPYC), summing to 45 min.", "r²SCAN+U single point with band energies, 5 runs (spin-polarised): from 21 s (44 atoms, 12 k-points, bands at 1 k-point) to 8.2 min (132 atoms, 9 k-points, bands at 17 k-points, cell with vacuum) on 16 vCPUs (AMD EPYC), summing to 23 min.", "HSE06 single point with band energies (44 atoms, 12 k-points, bands at 4 k-points, spin-polarised): 2.7 min on 16 vCPUs (AMD EPYC).", "HSE06 single point, with its SCF unconverged, 4 runs (88 atoms, 4 k-points, spin-polarised, cell with vacuum): 14 to 25 min each on 32 vCPUs (AMD EPYC), summing to 74 min.", "HSE06 single point, 2 runs (88 atoms, 4 k-points, spin-polarised, cell with vacuum): 2.5 to 3.2 h each on 32 vCPUs (AMD EPYC).", "Together these used 366 vCPU-hours.", "These runs were for 4 cuts of its faces together."]}}